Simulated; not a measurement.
{"formula": "VSe2", "space_group": "P-3m1", "property": "dilute substitutional solute", "of": {"solute": "Ga"}, "method": {"name": "r²SCAN+rVV10 supercell, relaxed in a fixed cell and corrected for its strain", "program": "dft", "known_error": "In pure non-magnetic metals, plain r²SCAN missed 22 measured heats of solution by 0.13 eV on average and up to 0.5, 32 changes of volume by 0.6 Å³ and up to 3.8, with transition metals' the worst, and 18 bindings with a vacancy by 0.07 eV and up to 0.2, and all three heats at saturation were 0.3 to 0.7 eV too high; no compound was checked; no magnet was checked in this functional."}, "notes": ["One atom of Ga took the place of one of V or Se in a ferromagnetic supercell of 54 atoms that repeats every 10.2 Å, and the atoms were relaxed in the fixed cell. Each of two unlike sites was calculated.", "The remaining notes are on the crystal's structure and ground state.", "Without a U, r²SCAN+rVV10 can turn an insulating sulfide or selenide with moments into a metal, as r²SCAN did GaV₄S₈ in our tests, though most such metals had no gap in HSE06 either.", "r²SCAN+rVV10 can give a metal moments that are too large, or that the real one lacks, and can choose the wrong order."], "caution": "The crystal's structure or ground state is in some doubt; see the notes after the results.", "structure": {"cell": {"a": 3.407, "c": 6.127}, "sites": [["V", "1a", 0, 0, 0], ["Se", "2d", "1/3", "2/3", 0.2498]], "relaxed_in": "r²SCAN+rVV10", "starting_structure": "a calculated one from the Materials Project"}, "values": {"replaces": "V", "heat_of_solution_from_its_element_eV": -0.58, "chemical_potential_of_the_replaced_atom_for_that_heat_from_its_element_eV": -2.55, "heat_of_solution_at_saturation_eV": 1.19, "change_of_volume_Å3_per_solute_atom": 2.5}, "ground_state": {"method": "r²SCAN+rVV10", "program": "dft", "energy_above_hull_meV_per_atom": 11, "magnetic_order": "ferromagnetic", "kind_of_order_is_decided_in_this_method": false}, "notes_on_the_results": {"notes": ["Its heat of solution on V is −0.58 eV, counted from α-Ga (space group Cmce), so dissolving it gives off heat. That is for the growth of the host that favours the solute most, with a chemical potential, counted from the element at 0 K, of −2.55 eV for V, in equilibrium with solid V₅Se₈ from the Materials Project and solid V₂Se₉ from the Materials Project. The heat would be 0.50 eV on Se, in the growth that favours each. At saturation the heat on V is 1.19 eV, with chemical potentials, counted from the elements at 0 K, of −1.78 eV for Ga and −2.55 eV for V, in equilibrium with solid V₅Se₈ from the Materials Project and solid GaV₄Se₈ from the Materials Project. The higher the heat at saturation, the less dissolves.", "With the Ga on V, relaxing moves the nearest atoms: 6 Se by 0.04 Å outwards on average. The Ga ends 0.13 Å off the site, and as nearest neighbours has 6 Se at 2.49 to 2.59 Å. By the cell's stress and the host's bulk modulus, each atom of Ga would swell the crystal by 2.5 Å³, or 12% of a mean atom's volume. The solute is set against the supercell relaxed without it, which lies 0.10 eV under the undistorted crystal. The Ga has next to no moment. It changes the crystal's net moment by −1.44 μB.", "On Se the Ga would change the volume by +8.9 Å³, ends 1.11 Å off the site, and has 3 Se at 2.63 to 2.86 Å and 2 V at 3.09 Å.", "No site between the atoms was calculated. Each cell was relaxed again after the Ga had been pushed 0.3 Å off its place, so that no symmetry could hold it. That lowered the cell's energy by 0.02 eV for the lone Ga on V and 0.18 eV for the lone Ga on Se, and the results above are for those forms. A lower form may still have been missed. Zero-point motion and the entropy of vibrations are left out.", "The remaining notes are on the crystal's structure and ground state.", "Another structure of this formula, one built by analogy with a form of TaSe₂, in space group R3m, lies 5 meV per atom below the crystal.", "The magnetic order is undecided, since the lowest states are too close to rank with confidence."]}, "run_times": {"this_property": ["Choice of a supercell: 4 s on 16 vCPUs (AMD EPYC).", "r²SCAN+rVV10 single point (3 atoms, 2,592 k-points, spin-polarised): 51 s on 16 vCPUs (AMD EPYC).", "r²SCAN+rVV10 single point, 9 runs (spin-polarised): from 31 s (3 atoms, 2,592 k-points) to 11 min (54 atoms, 144 k-points) on 16 vCPUs (AMD EPYC), summing to 52 min.", "r²SCAN+rVV10 relaxation in a fixed cell, 8 runs (54 atoms, 18 k-points, spin-polarised): from 41 s (4 steps) to 13 min (22 steps) on 16 vCPUs (AMD EPYC), summing to 37 min.", "Together these used 24 vCPU-hours.", "Its runs, timed or not, include those on the perfect crystal, but not any shared ones behind its elements' energies and its competing phases."]}}